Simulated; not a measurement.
{"formula": "K5LiBr6", "space_group": "C2/m", "property": "spin–orbit splittings at the band edges", "method": {"name": "r²SCAN with spin–orbit coupling", "program": "dft", "known_error": "In our tests on 11 semiconductors with no atom heavier than tellurium, r²SCAN's split-off energies were typically 5% under the measured ones (in Carrier and Wei, arXiv:cond-mat/0403409), while its gaps are usually too narrow, and its spin splittings have had only one test against measurement (Sakano et al., arXiv:1205.3005)."}, "notes": ["The bands, and so the gap, were made self-consistent with spin–orbit coupling, with no atom moved.", "The crystal has an inversion, which with time reversal keeps every level twofold, so no band's spins are split.", "The remaining notes are on the crystal's structure and ground state.", "The gap of a halide in r²SCAN+rVV10 is typically 25 to 35% too narrow, by our tests."], "caution": "Some of these results are doubtful; see the notes after them.", "structure": {"cell": {"a": 7.828, "b": 13.55, "c": 7.802, "beta": 109.62}, "sites": [["K", "2a", 0, 0, 0], ["K", "4g", 0, 0.3279, 0], ["K", "4h", 0, 0.1653, 0.5], ["Li", "2d", 0, 0.5, 0.5], ["Br", "4i", 0.2733, 0, 0.7342], ["Br", "8j", 0.2323, 0.3454, 0.7342]], "relaxed_in": "r²SCAN+rVV10", "starting_structure": "a calculated one from the Alexandria database"}, "values": {"r²SCAN_gap_without_the_coupling_eV": 5.07, "r²SCAN_gap_with_the_coupling_eV": 4.92, "valence_top_at": "Γ", "conduction_bottom_at": "Γ", "valence_spin_splitting_meV": 0, "valence_spin_splitting_coefficient_α_eV_Å": 0, "conduction_spin_splitting_meV": 0, "conduction_spin_splitting_coefficient_α_eV_Å": 0}, "ground_state": {"method": "r²SCAN+rVV10", "program": "dft", "energy_above_hull_meV_per_atom": 34, "magnetic_order": "none"}, "notes_on_the_results": {"notes": ["Without the coupling, the valence edge at Γ has three levels within 23 meV. With it, the second pair of levels there lies 13 meV lower than the first, and the third 333 meV lower. The closest fit to one threefold level has a split-off energy of 326 meV. That doesn't count as a value, since without the coupling another level lies only 260 meV beyond them, and may be among those pairs.", "Without the coupling, the conduction edge isn't a threefold level that lies clear of the other bands, so it gets no split-off energy."]}, "run_times": {"this_property": ["r²SCAN single point (12 atoms, 3×3×3 k-mesh): 7 s on 4 vCPUs (Intel Xeon).", "r²SCAN single point (12 atoms, 5×5×5 k-mesh): 8 s on 16 vCPUs (Intel Xeon).", "r²SCAN single point with band energies (12 atoms, 3×3×3 k-mesh, bands at 80 k-points): 11 s on 16 vCPUs (Intel Xeon).", "r²SCAN single point with band energies (12 atoms, 3×3×3 k-mesh, bands at 5 k-points): 7 s on 4 vCPUs (Intel Xeon).", "r²SCAN+SOC single point with band energies (12 atoms, 3×3×3 k-mesh, with a search for the band edges over many further k-points): 11 s on 16 vCPUs (Intel Xeon).", "Together these used 8.9 vCPU-minutes."]}}